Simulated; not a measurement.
{"formula": "LaScO3", "space_group": "Pnma", "property": "relaxed structure and ground state", "method": {"name": "PBEsol", "program": "dft", "in_general": "The crystal is relaxed with density functional theory in a plane-wave PAW code, using PBEsol, a GGA functional, with spin. DFT starts from a learned potential's guess (PET-MAD or PET-OMat) where that lies near the starting structure, and from the starting structure too where the guess goes far. A few collinear magnetic orders are tried wherever a moment survives, and the relaxation keeps the starting symmetry unless such an order lowers it. All this is at 0 K, for perfectly ordered crystals, without zero-point energy, spin–orbit coupling, a Hubbard U or long-range dispersion forces."}, "structure": {"cell": {"a": 5.764, "b": 8.04, "c": 5.639}, "sites": [["La", "4c", 0.0458, 0.25, 0.4882], ["Sc", "4a", 0, 0, 0], ["O", "4c", 0.4664, 0.25, 0.6], ["O", "8d", 0.204, 0.5534, 0.7042]], "relaxed_in": "PBEsol", "starting_structure": "a measured one from the Crystallography Open Database", "before_relaxation": {"space_group": "Pnma", "cell": {"a": 5.791, "b": 8.095, "c": 5.68}, "sites": [["La", "4c", 0.0428, 0.25, 0.49], ["Sc", "4a", 0, 0, 0], ["O", "4c", 0.4723, 0.25, 0.5968], ["O", "8d", 0.2042, 0.5521, 0.7073]]}}, "values": {"volume_Å3_per_atom": 13.07, "density_g_per_cm3": 5.89, "formation_energy_eV_per_atom": -3.607, "band_gap_eV": 3.93, "least_direct_gap_eV": 3.93, "magnetic_order": "none"}, "measured": ["Measured at an unlisted temperature: a = 5.791 Å, b = 8.095 Å and c = 5.680 Å (Liferovich and Mitchell, Journal of Solid State Chemistry 177, 2188, 2004; COD 1532823). The relaxed volume is 1.9% smaller. In the measured cell, the relaxed fractional coordinates put every atom within 0.04 Å of its measured place."], "notes_on_the_results": {"notes": ["Relaxed LaScO₃: space group Pnma, 20 atoms in the primitive cell, 13.07 Å³ per atom, 5.89 g/cm³", "Neighbours: La has 8 O at 2.37 to 2.87 Å [2 more O at 3.35 to 3.40 Å]. Sc has 6 O (2 at 2.09 and 4 at 2.10 Å) [ScO₆ octahedron]. O1 has 2 Sc at 2.10 Å (147° apart) and 2 La at 2.37 and 2.50 Å. O2 has 2 Sc at 2.09 and 2.10 Å (149° apart) and 3 La (1 at 2.40, 1 at 2.67 and 1 at 2.87 Å). The shortest La–Sc distance is 3.30 Å and La–La 3.94 Å.", "Formation energy: −3.607 eV per atom, from double hcp La (space group P6_3/mmc), hcp Sc (space group P6_3/mmc) and O₂ molecules.", "Magnetism: no moments survive from a start with parallel spins.", "Band gap (PBEsol): 3.93 eV, direct, at Γ."]}, "run_times": {"this_calculation": ["PBEsol single point, 2 runs (20 atoms): 13 s (36 k-points, spin-polarised) and 16 s (150 k-points) on 4 vCPUs (AMD EPYC).", "PBEsol relaxation (20 atoms, 36 k-points, 6 steps): 24 s on 4 vCPUs (AMD EPYC).", "PBEsol single point with band energies (20 atoms, 36 k-points, bands at 72 k-points): 8 s on 16 vCPUs (AMD EPYC).", "PBEsol single point with band energies, 2 runs (20 atoms, 36 k-points): 9 s (bands at 15 k-points) and 12 s (bands at 19 k-points) on 4 vCPUs (AMD EPYC).", "Together these used 7.1 vCPU-minutes."]}}